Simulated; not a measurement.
{"formula": "AgIn5S8", "space_group": "F-43m", "property": "Seebeck coefficient against doping and temperature", "of": {"carriers": "electrons"}, "method": {"name": "Boltzmann equation at a constant relaxation time, on r²SCAN's bands with spin–orbit coupling", "program": "The DFT code and BoltzTraP2 26.3.1", "known_error": "In our tests on 18 doped crystals with gaps under 1 eV in r²SCAN, it missed 76 measured coefficients by 24 μV/K in the median, and nine in ten by under 100."}, "notes": ["BoltzTraP2 interpolated the bands from 110 k-points that symmetry leaves distinct, and misses further points near the edges by about 1 meV.", "The undoped values hang on the gap, and the coefficient above all on the assumption that electrons and holes have the same relaxation time. At 300 K they hold only for a perfect crystal, since a real one's defects can outnumber so few carriers. At 300 K the coefficient can be tens of μV/K off, since the sums count no state over 18 kT from the Fermi level.", "Each mass is that of one parabolic band with as many electrons and the same conductivity or Seebeck coefficient. Those are of the electrons alone, and count the undoped crystal's own among them.", "While one sign of carrier conducts, the coefficient depends on how the relaxation time changes with energy, and not on its length. The second set of values has scattering in proportion to the density of states, which in doped crystals missed measurements by more, nearly always falling short, and sometimes had the wrong sign.", "The highest power factor is sought among the dopings of 10¹⁷ to 10²¹ per cm³ that give the coefficient the carriers' own sign, and leave the Fermi level within 0.5 eV of the gap.", "Doping only moves the Fermi level in the static crystal's bands, which is crude at 10²¹ per cm³. Phonon drag and polarons are left out, and whether the crystal can be so doped or so heated isn't calculated.", "The remaining notes are on the crystal's structure and ground state.", "r²SCAN puts Cu's and Ag's filled d levels too high, so such a compound's gap is typically 0.6 to 1.1 eV too narrow, and can close."], "caution": "Some of these results are doubtful; see the notes after them.", "structure": {"cell": {"a": 10.882}, "sites": [["Ag", "4a", 0, 0, 0], ["In", "4c", 0.25, 0.25, 0.25], ["In", "16e", 0.6309, 0.6309, 0.6309], ["S", "16e", 0.3839, 0.3839, 0.3839], ["S", "16e", 0.8676, 0.8676, 0.8676]], "relaxed_in": "r²SCAN", "starting_structure": "a calculated one from the Materials Project"}, "values": {"net_doping_per_cm3": [1e+18, 1e+19, 1e+20, 1e+21], "seebeck_coefficient_microvolt_per_K": {"300 K": [-232, -82, -23, null], "600 K": [-253, -146, -46, null], "900 K": [-173, -164, -69, null]}, "seebeck_coefficient_with_scattering_by_density_of_states_microvolt_per_K": {"300 K": [-181, -47, -5, null], "600 K": [-224, -95, -12, null], "900 K": [-157, -118, -21, null]}, "conductivity_over_relaxation_time_1e18_per_ohm_m_s": {"300 K": [0.21, 1.9, 13, null], "600 K": [0.32, 1.8, 13, null], "900 K": [1.3, 2.1, 12, null]}, "undoped_seebeck_coefficient_microvolt_per_K": {"300 K": -535, "600 K": -250, "900 K": -171}, "undoped_seebeck_coefficient_with_scattering_by_density_of_states_microvolt_per_K": {"300 K": -609, "600 K": -259, "900 K": -161}, "undoped_conductivity_over_relaxation_time_1e18_per_ohm_m_s": {"300 K": 0.0014, "600 K": 0.22, "900 K": 1.2}, "undoped_carriers_of_each_sign_per_cm3": {"300 K": 6000000000000000.0, "600 K": 1.1e+18, "900 K": 7e+18}, "fermi_level_above_the_conduction_band_bottom_eV": {"300 K": [0.0, 0.12, 0.46, null], "600 K": [-0.03, 0.1, 0.45, null], "900 K": [0.03, 0.09, 0.44, null]}, "conductivity_mass_in_electron_masses": {"300 K": [0.14, 0.15, 0.22, null], "600 K": [0.15, 0.16, 0.22, null], "900 K": [0.17, 0.17, 0.23, null]}, "seebeck_mass_in_electron_masses": {"300 K": [0.13, 0.13, 0.17, null], "600 K": [0.13, 0.14, 0.17, null], "900 K": [0.14, 0.14, 0.17, null]}, "highest_power_factor_over_relaxation_time_1e10_W_per_m_K2_s": {"300 K": 1.4, "600 K": 3.8, "900 K": 6.8}, "doping_at_that_power_factor_per_cm3": {"300 K": 4e+18, "600 K": 1e+19, "900 K": 3e+19}, "seebeck_coefficient_at_that_power_factor_microvolt_per_K": {"300 K": -135, "600 K": -132, "900 K": -119}, "gap_of_these_bands_eV": 0.44}, "ground_state": {"method": "r²SCAN", "program": "dft", "energy_above_hull_meV_per_atom": 0, "magnetic_order": "none"}, "notes_on_the_results": {"notes": ["The undoped crystal's own electrons and holes change the coefficient by 10 μV/K or more up to 10¹⁸ per cm³ at 600 K and up to 10¹⁹ at 900 K, and the second set's often at heavier doping and lower temperature too. Those values hang on the gap, and on giving electrons and holes the same relaxation time. r²SCAN usually makes a gap too narrow. HSE06 gives these bands a gap of 0.95 eV.", "The bands have a gap of 0.44 eV, against a gap of 0.45 eV without spin–orbit coupling.", "Within 0.3 eV of their bottom, the conduction bands have minima at Γ (one valley).", "A null Seebeck coefficient at one doping is where the Fermi level would lie over 0.5 eV beyond the gap, which wasn't calculated.", "The remaining notes are on the crystal's structure and ground state.", "Learned potentials relaxed some other structures of this formula and put them higher, and DFT didn't calculate them, so one may still be lower."]}, "run_times": {"this_property": ["r²SCAN+SOC single point with band energies, 4 runs (14 atoms, 4×4×4 k-mesh): from 11 s (bands at 7 k-points) to 57 s (bands at 61 k-points) on 16 vCPUs, summing to 1.7 min.", "BoltzTraP2, band interpolation and Boltzmann transport (14 atoms, 18 bands, 110 irreducible k-points): 5 s on 4 vCPUs (AMD EPYC).", "BoltzTraP2, band interpolation and search for valleys (14 atoms, 18 bands, 110 irreducible k-points): 5 s on 4 vCPUs (AMD EPYC).", "Together these used 28 vCPU-minutes."]}}